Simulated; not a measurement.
{"formula": "MgRhF6", "space_group": "R-3", "property": "band gap and magnetic moments under pressure", "method": {"name": "r²SCAN, from cells of slightly less and more volume with the shape and atoms relaxed, at 0 K", "program": "dft", "known_error": "In our tests of r²SCAN on nine mostly stiff crystals without moments, the gap's dE/d ln V was on average 1.0 eV from the measured one and its dE/dP 7 meV per GPa, though a soft crystal's error per GPa can be many times that, and those tests say nothing of a magnet's slopes."}, "notes": ["The remaining notes are on the crystal's structure and ground state.", "r²SCAN can choose the wrong magnetic order, or give one to a crystal that really has none."], "caution": "Some of these results are doubtful; see the notes after them.", "values": {"gap_slope_with_pressure_meV_per_GPa": -1.5, "gap_slope_with_log_volume_eV": 0.04, "least_direct_gap_slope_with_log_volume_eV": 0.34, "log_moment_slope_with_log_volume": 0.02, "hydrostatic_bulk_modulus_GPa": 29.1}, "structure": {"cell": {"a": 4.996, "c": 13.551}, "sites": [["Mg", "3a", 0, 0, 0], ["Rh", "3b", 0, 0, 0.5], ["F", "18f", 0.0089, 0.3707, 0.2491]], "relaxed_in": "r²SCAN", "starting_structure": "a calculated one from the Materials Project"}, "ground_state": {"method": "r²SCAN", "program": "dft", "energy_above_hull_meV_per_atom": 0, "band_gap_eV": 0.33, "magnetic_order": "ferromagnetic", "kind_of_order_is_decided_in_this_method": false}, "notes_on_the_results": {"notes": ["With 1% less and more volume (steps of 0.01 in ln V), and the shape and atoms relaxed, in the same magnetic order, the pressure changes by +0.30 and −0.28 GPa, which is a bulk modulus of 29.1 GPa. Each 1% of volume changes a by 0.51% and c by −0.02%.", "The r²SCAN gap changes by 0 meV when squeezed and by 0 meV when stretched, so dE/d ln V is 0.04 eV and dE/dP is −1.5 meV per GPa.", "The least direct gap changes by −3 meV when squeezed and by +3 meV when stretched, so its dE/d ln V is 0.34 eV and its dE/dP is −11.6 meV per GPa.", "The integral of the spin density's size, which is 0.13 μB per atom, changes by −0.02% when squeezed and by +0.02% when stretched, so d ln m/d ln V is 0.02. The net moment doesn't change.", "A slope of under 1 eV in the volume is within the method's error, so even its sign is unsure.", "The remaining notes are on the crystal's structure and ground state.", "The magnetic order is undecided, since the lowest states are too close to rank with confidence.", "The gap depends on the order: in r²SCAN and on the same k-points, another state, with opposed spins and no net moment, has a gap that is 0.11 eV wider.", "Without a U, the gap in r²SCAN of a compound with moments on an open d shell can be several times too narrow.", "The ground state leaves out spin–orbit coupling, which is strong on Rh, and can change or remove the moments, and with them the order and any gap."]}, "run_times": {"this_property": ["r²SCAN relaxation in a fixed cell, 5 runs (8 atoms, 432 k-points, spin-polarised): from 9 s (1 step) to 63 s (5 steps) on 16 vCPUs, summing to 2.1 min.", "r²SCAN single point with band energies, 3 runs (8 atoms, 432 k-points, spin-polarised): from 9 s to 21 s (both of those: bands at 42 k-points) on 16 vCPUs, summing to 43 s.", "Together these used 45 vCPU-minutes."]}}